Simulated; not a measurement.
{"formula": "ZrTiPd6", "space_group": "P4/mmm", "property": "orbital make-up of the electronic states", "method": {"name": "r²SCAN, with Löwdin's projections of the states", "program": "our DFT code", "known_error": "In our tests on 61 crystals, our DFT code and VASP agreed within 0.05 eV on a centre and 1 point on a share nine times in ten, but another choice of orbitals often changes a share by 10 to 60% of itself, and typically moves a centre by 0.1 eV, or by 0.3 for an early metal's d and 0.7 for a metal's p."}, "notes": ["Our DFT code projects the states on free atoms' orbitals, made orthogonal by Löwdin's method, and our own script averages over energy, so counts and shares are approximate.", "A shell's centre is the mean energy of the middle 80% of its filled states, over all its element's atoms, and its marks are the means around their 10% and 90% points. Its count includes its share of the bonds, so a formally empty shell has one too.", "Energies are from the Fermi level, and states are counted down to −12 eV, or −17 for Zr 4d and Ti 3d. A shell may have gaps between its marks, so its centre is a mean and needn't be a level. Weight in a distant band can pull a mark far out, and the centre too.", "Densities of states are of both spins, and are converged to about 5%, except beside narrow peaks and in dips. Those at the Fermi level are averaged over about 0.1 eV, so beside a steep edge they take in its tail.", "The rest of the states lies in shells that aren't named, such as most elements' outer s, or in no orbital, as between the atoms. Most metals' empty p shells aren't projected on, so their neighbours' counts and shares take in part of that weight."], "caution": "The crystal's structure or ground state is in some doubt; see the notes after the results.", "values": {"filled_shells": {"Zr 4d": {"electrons_per_atom": 2.8, "centre_eV": -3.86, "lower_mark_eV": -5.9, "upper_mark_eV": -1.4}, "Ti 3d": {"electrons_per_atom": 2.6, "centre_eV": -3.06, "lower_mark_eV": -5.6, "upper_mark_eV": -0.7}, "Pd 4d": {"electrons_per_atom": 9.3, "centre_eV": -3.89, "lower_mark_eV": -5.6, "upper_mark_eV": -2.0}}, "states_at_the_fermi_level_per_eV_per_atom": 0.23, "mean_states_per_eV_per_atom_in_ranges_from_the_fermi_level": {"−1.5 to 0 eV": 0.38, "−0.3 to 0 eV": 0.13, "0 to 0.3 eV": 0.62, "0 to 1.5 eV": 1.25}, "shares_at_the_fermi_level_percent": {"Ti 3d": 62, "Pd 4d": 16, "Zr 4d": 10, "the rest": 12}, "states_at_the_fermi_level_per_eV_per_atom_of_its_element": {"Zr 4d": 0.17, "Ti 3d": 1.12, "Pd 4d": 0.048}}, "structure": {"cell": {"a": 3.949, "c": 7.887}, "sites": [["Zr", "1a", 0, 0, 0], ["Ti", "1b", 0, 0, 0.5], ["Pd", "1c", 0.5, 0.5, 0], ["Pd", "1d", 0.5, 0.5, 0.5], ["Pd", "4i", 0, 0.5, 0.2565]], "relaxed_in": "r²SCAN", "starting_structure": "a calculated one from the Alexandria database"}, "ground_state": {"method": "r²SCAN", "program": "our DFT code", "energy_above_hull_meV_per_atom": 17, "magnetic_order": "antiferromagnetic", "kind_of_order_is_decided_in_this_method": false}, "notes_on_the_results": {"notes": ["Within 1.5 eV of the Fermi level the density of states, per eV and atom and averaged over about 0.1 eV, is highest (1.93) at +0.45 eV. It stays above half of that from +0.23 to +1.18 eV. Within 1.5 eV of the Fermi level it is lowest (0.073) at −0.40 eV.", "The remaining notes are on the crystal's structure and ground state.", "The magnetic order is undecided, since the lowest states are too close to rank with confidence. DFT often gives a metal weak moments that the real one lacks, so this one's may not be real."]}, "run_times": {"this_property": ["Our DFT code, r²SCAN single point with density of states (16 atoms, 7×7×7 k-mesh, 13×13×13 k-mesh for the density of states, spin-polarised): 2.0 min on 16 vCPUs (AMD EPYC)."]}}